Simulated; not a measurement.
{"series": "Sb adatoms at steps of Co", "what_changes": "the step", "about": "These values are gathered from the members' own records, and the series may have further members that aren't given here. A pair of members is compared in the methods that have both. The methods disagree on it if two put it in opposite orders, each by more than any stated margin, and it's otherwise too close to tell if one is within that margin. Signs are counted likewise. A percentage is null where the mean size is within the margin. Agreement between methods doesn't show that they're right.", "quantities": [{"quantity": "barrier for hopping along the step's foot, in eV", "methods_and_checks": ["Plane-wave PAW in the DFT code. Sites and paths were searched on a learned potential that was corrected to each member's first method, and were converged in every semilocal one, while any hybrid's values are single points. The steps lie only four to six rows apart, and wider terraces weren't tried. That, the slab's thinness and its k-mesh can each move a small value by a large part of itself. A barrier for hopping is the highest saddle on the lowest route that was found from the adatom's lowest site to a copy of it, less that site's energy. Against 5 measured barriers along steps, r²SCAN+rVV10's median error is 35% (0.27 eV), and against 10 measured Ehrlich–Schwoebel barriers it is 0.15 eV (120% of their mean size), with 0.68 eV the worst. PBEsol's are 39% and 136%, and RPBE's 30% and 98%. Always guessing the median measured value would err by 18% and 0.05 eV (44%), so both miss our marks. It was noticed afterwards that one measured descent probably counts from a trap at the step's brink. Counted so, r²SCAN+rVV10's median error falls to 0.10 eV (85%), which still misses. Real steps have kinks, at which descent can be easier."], "members": [{"member": "a B step (with a triangular microfacet) of Co(0001)", "note": "Its own record lists a doubt.", "RPBE": 0.317, "r²SCAN+rVV10": 0.32}, {"member": "a B step (with a triangular microfacet) of fcc Co(111)", "note": "Its own record lists a doubt.", "RPBE": 0.359, "r²SCAN+rVV10": 0.344}, {"member": "a close-packed step of fcc Co(100)", "RPBE": 0.304, "r²SCAN+rVV10": 0.281}, {"member": "an A step (with a square microfacet) of Co(0001)", "note": "Its own record lists a doubt.", "RPBE": 0.338, "r²SCAN+rVV10": 0.338}, {"member": "an A step (with a square microfacet) of fcc Co(111)", "RPBE": 0.319, "r²SCAN+rVV10": 0.31}], "agreement": {"margin": 0.02, "r²SCAN+rVV10 against RPBE": {"on_each_member's_sign": {"agree": 5, "disagree": 0}, "on_each_pair's_order": {"agree": 4, "disagree": 0, "too_close_to_tell": 6}, "mean_difference": -0.0088, "mean_absolute_difference_as_percent_of_the_mean_size": 3.1, "mean_absolute_difference_in_changes_between_members_as_percent_of_their_mean_size": 51.1}}}, {"quantity": "Ehrlich–Schwoebel barrier, by a hop, in eV", "methods_and_checks": ["Plane-wave PAW in the DFT code. Sites and paths were searched on a learned potential that was corrected to each member's first method, and were converged in every semilocal one, while any hybrid's values are single points. The steps lie only four to six rows apart, and wider terraces weren't tried. That, the slab's thinness and its k-mesh can each move a small value by a large part of itself. An Ehrlich–Schwoebel barrier is the descent's saddle less that of the terrace's hop. Against 5 measured barriers along steps, r²SCAN+rVV10's median error is 35% (0.27 eV), and against 10 measured Ehrlich–Schwoebel barriers it is 0.15 eV (120% of their mean size), with 0.68 eV the worst. PBEsol's are 39% and 136%, and RPBE's 30% and 98%. Always guessing the median measured value would err by 18% and 0.05 eV (44%), so both miss our marks. It was noticed afterwards that one measured descent probably counts from a trap at the step's brink. Counted so, r²SCAN+rVV10's median error falls to 0.10 eV (85%), which still misses. Real steps have kinks, at which descent can be easier."], "members": [{"member": "a B step (with a triangular microfacet) of Co(0001)", "note": "Its own record lists a doubt.", "RPBE": 0.601, "r²SCAN+rVV10": 0.659}, {"member": "a B step (with a triangular microfacet) of fcc Co(111)", "note": "Its own record lists a doubt.", "RPBE": 0.534, "r²SCAN+rVV10": 0.759}, {"member": "a close-packed step of fcc Co(100)", "RPBE": 0.325, "r²SCAN+rVV10": 0.221}, {"member": "an A step (with a square microfacet) of Co(0001)", "note": "Its own record lists a doubt.", "RPBE": 0.485, "r²SCAN+rVV10": 0.65}, {"member": "an A step (with a square microfacet) of fcc Co(111)", "RPBE": 0.481, "r²SCAN+rVV10": 0.733}], "agreement": {"margin": 0.02, "r²SCAN+rVV10 against RPBE": {"on_each_member's_sign": {"agree": 5, "disagree": 0}, "on_each_pair's_order": {"agree": 6, "disagree": 2, "too_close_to_tell": 2}, "mean_difference": 0.119, "mean_absolute_difference_as_percent_of_the_mean_size": 33.1, "mean_absolute_difference_in_changes_between_members_as_percent_of_their_mean_size": 145.3}}}, {"quantity": "Ehrlich–Schwoebel barrier, by exchange, in eV", "methods_and_checks": ["Plane-wave PAW in the DFT code. Sites and paths were searched on a learned potential that was corrected to each member's first method, and were converged in every semilocal one, while any hybrid's values are single points. The steps lie only four to six rows apart, and wider terraces weren't tried. That, the slab's thinness and its k-mesh can each move a small value by a large part of itself. An Ehrlich–Schwoebel barrier is the descent's saddle less that of the terrace's hop. Against 5 measured barriers along steps, r²SCAN+rVV10's median error is 35% (0.27 eV), and against 10 measured Ehrlich–Schwoebel barriers it is 0.15 eV (120% of their mean size), with 0.68 eV the worst. PBEsol's are 39% and 136%, and RPBE's 30% and 98%. Always guessing the median measured value would err by 18% and 0.05 eV (44%), so both miss our marks. It was noticed afterwards that one measured descent probably counts from a trap at the step's brink. Counted so, r²SCAN+rVV10's median error falls to 0.10 eV (85%), which still misses. Real steps have kinks, at which descent can be easier."], "members": [{"member": "a B step (with a triangular microfacet) of Co(0001)", "note": "Its own record lists a doubt.", "RPBE": 0.193, "r²SCAN+rVV10": -0.018}, {"member": "a B step (with a triangular microfacet) of fcc Co(111)", "note": "Its own record lists a doubt.", "RPBE": 0.14, "r²SCAN+rVV10": 0.164}, {"member": "a close-packed step of fcc Co(100)", "RPBE": 0.333, "r²SCAN+rVV10": 0.175}, {"member": "an A step (with a square microfacet) of Co(0001)", "note": "Its own record lists a doubt.", "RPBE": 0.316, "r²SCAN+rVV10": 0.142}, {"member": "an A step (with a square microfacet) of fcc Co(111)", "RPBE": 0.284, "r²SCAN+rVV10": 0.289}], "agreement": {"margin": 0.02, "r²SCAN+rVV10 against RPBE": {"on_each_member's_sign": {"agree": 4, "disagree": 0, "too_close_to_tell": 1}, "on_each_pair's_order": {"agree": 4, "disagree": 4, "too_close_to_tell": 2}, "mean_difference": -0.103, "mean_absolute_difference_as_percent_of_the_mean_size": 45.2, "mean_absolute_difference_in_changes_between_members_as_percent_of_their_mean_size": 127.5}}}, {"quantity": "energy at the step's foot, from the terrace, in eV", "methods_and_checks": ["Plane-wave PAW in the DFT code. Sites and paths were searched on a learned potential that was corrected to each member's first method, and were converged in every semilocal one, while any hybrid's values are single points. The steps lie only four to six rows apart, and wider terraces weren't tried. That, the slab's thinness and its k-mesh can each move a small value by a large part of itself. It is negative where the step's foot binds the adatom more strongly than the terrace does. It wasn't checked against measurements."], "members": [{"member": "a B step (with a triangular microfacet) of Co(0001)", "note": "Its own record lists a doubt.", "RPBE": -0.471, "r²SCAN+rVV10": -0.654}, {"member": "a B step (with a triangular microfacet) of fcc Co(111)", "note": "Its own record lists a doubt.", "RPBE": -0.548, "r²SCAN+rVV10": -0.509}, {"member": "a close-packed step of fcc Co(100)", "RPBE": -0.271, "r²SCAN+rVV10": -0.52}, {"member": "an A step (with a square microfacet) of Co(0001)", "note": "Its own record lists a doubt.", "RPBE": -0.675, "r²SCAN+rVV10": -0.746}, {"member": "an A step (with a square microfacet) of fcc Co(111)", "RPBE": -0.687, "r²SCAN+rVV10": -0.587}], "agreement": {"margin": 0.02, "r²SCAN+rVV10 against RPBE": {"on_each_member's_sign": {"agree": 5, "disagree": 0}, "on_each_pair's_order": {"agree": 6, "disagree": 2, "too_close_to_tell": 2}, "mean_difference": -0.0728, "mean_absolute_difference_as_percent_of_the_mean_size": 24.2, "mean_absolute_difference_in_changes_between_members_as_percent_of_their_mean_size": 88.8}}}, {"quantity": "adsorption energy at the step's foot, in eV", "methods_and_checks": ["Plane-wave PAW in the DFT code. Sites and paths were searched on a learned potential that was corrected to each member's first method, and were converged in every semilocal one, while any hybrid's values are single points. The steps lie only four to six rows apart, and wider terraces weren't tried. That, the slab's thinness and its k-mesh can each move a small value by a large part of itself. An adsorption energy is from the clean slab and the free atom, and is negative where the atom binds. Against 26 measured adsorption energies of metal atoms, nearly all on metals, r²SCAN+rVV10's median error is 26% (0.53 eV; always guessing the measured median gives 15%), and it binds too strongly in 21. That misses our mark of 10%."], "members": [{"member": "a B step (with a triangular microfacet) of Co(0001)", "note": "Its own record lists a doubt.", "RPBE": -3.788, "r²SCAN+rVV10": -4.597}, {"member": "a B step (with a triangular microfacet) of fcc Co(111)", "note": "Its own record lists a doubt.", "RPBE": -3.81, "r²SCAN+rVV10": -4.593}, {"member": "a close-packed step of fcc Co(100)", "RPBE": -3.968, "r²SCAN+rVV10": -4.688}, {"member": "an A step (with a square microfacet) of Co(0001)", "note": "Its own record lists a doubt.", "RPBE": -3.969, "r²SCAN+rVV10": -4.67}, {"member": "an A step (with a square microfacet) of fcc Co(111)", "RPBE": -3.99, "r²SCAN+rVV10": -4.624}], "agreement": {"margin": 0.02, "r²SCAN+rVV10 against RPBE": {"on_each_member's_sign": {"agree": 5, "disagree": 0}, "on_each_pair's_order": {"agree": 6, "disagree": 2, "too_close_to_tell": 2}, "mean_difference": -0.729, "mean_absolute_difference_as_percent_of_the_mean_size": 18.7, "mean_absolute_difference_in_changes_between_members_as_percent_of_their_mean_size": 76.7}}}]}